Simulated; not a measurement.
{"formula": "Au5Sn6", "space_group": "C2/m", "property": "Mössbauer parameters", "of": {"nucleus": "197Au"}, "method": {"name": "r²SCAN", "program": "dft", "known_error": "Those of linear gold(I) were 11 to 38% too small, and those of square-planar gold(III) up to 1.9 mm/s off, most of all where the measured one is near zero."}, "notes": ["Spin–orbit coupling is left out, which can move the gradients at and beside Au and Sn. In our tests it moved some heavy elements' by next to nothing, and Bi's in Bi₂Se₃ by over half.", "Where the asymmetry is near 1, the signs and Vzz's axis say little.", "The line was fitted to shifts from −1.47 to +2.45 mm/s, so one outside that range may be further off."], "caution": "Some of these results are doubtful; see the notes after them.", "values": {"sites": {"Au1": {"isomer_shift_mm_per_s": null, "quadrupole_splitting_mm_per_s": 1.97, "Vzz_1e21_V_per_m2": 17.6, "asymmetry": 0.57, "Vzz_axis": "at 59° to its shortest bond (to Sn)"}, "Au2": {"isomer_shift_mm_per_s": null, "quadrupole_splitting_mm_per_s": 0.95, "Vzz_1e21_V_per_m2": 7.86, "asymmetry": 0.93, "Vzz_axis": "at 78° to its shortest bond (to Sn)"}, "Au3": {"isomer_shift_mm_per_s": null, "quadrupole_splitting_mm_per_s": -1.17, "Vzz_1e21_V_per_m2": -9.9, "asymmetry": 0.85, "Vzz_axis": "at 54° to its shortest bond (to Sn)"}}}, "structure": {"cell": {"a": 6.665, "b": 11.567, "c": 7.487, "beta": 107.37}, "sites": [["Au", "2a", 0, 0, 0], ["Au", "4g", 0, 0.3694, 0], ["Au", "4h", 0, 0.185, 0.5], ["Sn", "4i", 0.2006, 0, 0.7237], ["Sn", "8j", 0.2155, 0.1855, 0.2183]], "relaxed_in": "r²SCAN", "starting_structure": "a calculated one from the Alexandria database"}, "ground_state": {"method": "r²SCAN", "program": "dft", "energy_above_hull_meV_per_atom": 76, "magnetic_order": "none"}, "notes_on_the_results": {"notes": ["The parameters are for atoms at rest. Velocities are for the γ ray of 77.3 keV. The splitting has the sign of eQVzz, for the ground level's tabulated quadrupole moment Q of +547 mb (Stone, IAEA, INDC(NDS)-0833, 2021). A site's number counts its element's sites in the structure's order.", "At Au1 the isomer shift comes out as +4.38 mm/s.", "At Au2 the isomer shift comes out as +4.09 mm/s.", "At Au2, a coarser mesh of k-points changes the quadrupole splitting by 0.05 mm/s.", "At Au3 the isomer shift comes out as +4.28 mm/s.", "By Löwdin's projections in the DFT code, Au1's d orbitals hold 9.59 electrons, and dxy + dx²−y² − (dxz + dyz)/2 − dz² is −0.05, with z along the axis of Vzz; Au2's d orbitals hold 9.62 electrons, and dxy + dx²−y² − (dxz + dyz)/2 − dz² is −0.03, with z along the axis of Vzz; Au3's d orbitals hold 9.62 electrons, and dxy + dx²−y² − (dxz + dyz)/2 − dz² is +0.04, with z along the axis of Vzz. These counts move charge from anions to cations, so they compare only between sites with like neighbours, and to about 0.03 electron. A positive imbalance makes Vzz more positive, but uneven p orbitals, which aren't counted, often outweigh it.", "The isomer shift is against a source in Pt, from the density at the nucleus by a straight line that is fitted to the measured shifts of 12 sites. It misses those by nearly a fifth of their range, so the shift isn't given as a value."]}, "run_times": {"this_property": ["r²SCAN single point with electric field gradients (11 atoms, 800 k-points): 49 s on 16 vCPUs (Intel Xeon).", "r²SCAN single point with electric field gradients on a coarser k-mesh as a check (11 atoms, 360 k-points): 1.9 min on 4 vCPUs (Intel Xeon).", "r²SCAN single point (11 atoms, 360 k-points): 57 s on 16 vCPUs (AMD EPYC).", "Together these used 36 vCPU-minutes."]}}